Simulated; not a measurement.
{"formula": "Pd4Ga3", "space_group": "R-3", "property": "relaxed structure and formation energy", "method": {"name": "r²SCAN", "program": "dft", "known_error": "On alloys and other crystals with few anions or none in our tests, it missed measured formation enthalpies by 0.05 eV per atom and volumes by 1.5% on average. Its competing phases and elements may have used any of our builds. Put on one zero, their energies agreed within 0.13 meV per atom in nine of ten, but about one magnetic run in fifty ended in another state."}, "notes": ["A learned potential took the relaxation's first steps, and DFT finished it. No distortion of lower symmetry was looked for, except any that an order of spins or orbitals brings, so the crystal may be unstable against one.", "The hull is built from a list of measured and predicted phases of these elements, in the same method. Most of those were relaxed by a learned potential and then loosely by DFT, which in a few left the potential's cell as it was.", "In our tests the cohesive energies of 22 transition metals missed by 0.4 eV per atom on average, and a compound carries its elements' errors in proportion.", "The states at the Fermi level are averaged over about 0.1 eV.", "A label such as Pd1 counts that element's sites, in the structure's order.", "The formation energy is relative to fcc Pd (ferromagnetic in r²SCAN, unlike the real metal; the moments lower that metal by about 10 meV per Pd atom) and α-Ga.", "Our list of phases has no other structure of this formula, so none was compared."], "structure": {"cell": {"a": 11.602, "c": 5.359}, "sites": [["Pd", "3a", 0, 0, 0], ["Pd", "3b", 0, 0, 0.5], ["Pd", "18f", 0.0223, 0.2329, 0.3124], ["Ga", "18f", 0.0226, 0.2165, 0.8038]], "relaxed_in": "r²SCAN", "before_relaxation": {"source": "a calculated one from the Alexandria database", "space_group": "R-3", "cell": {"a": 11.721, "c": 5.412}, "sites": [["Pd", "3a", 0, 0, 0], ["Pd", "3b", 0, 0, 0.5], ["Pd", "18f", 0.0228, 0.2332, 0.3129], ["Ga", "18f", 0.0232, 0.2167, 0.8039]]}}, "values": {"formation_energy_eV_per_atom": -0.609, "energy_above_hull_meV_per_atom": 42, "cohesive_energy_eV_per_atom": 4.17, "band_gap_eV": 0.0, "states_at_fermi_level_per_eV_per_atom": 0.31, "unenhanced_sommerfeld_coefficient_mJ_per_K2_per_mol_of_atoms": 0.74, "density_g_per_cm3": 10.13, "volume_Å3_per_atom": 14.87, "magnetic_order": "none", "dimensions_of_bonding": 3, "is_polar": false, "nearest_neighbours_Å": {"Pd–Ga": 2.55, "Pd–Pd": 2.68}, "neighbours": {"Pd1": "6 Ga at 2.61 Å and 8 Pd (2 at 2.68 and 6 at 3.08 Å)", "Pd2": "8 Pd (2 at 2.68 and 6 at 2.77 Å) and 6 Ga at 2.89 Å", "Pd3": "6 Ga at 2.55 to 2.73 Å and 5 Pd at 2.77 to 3.08 Å", "Ga": "8 Pd at 2.55 to 2.89 Å and 5 Ga (1 at 3.09, 2 at 3.16 and 2 at 3.18 Å)"}, "lowest_mixture_of_other_formulas": [{"formula": "PdGa", "space_group": "P2_13", "share_of_atoms": 0.571, "formation_energy_eV_per_atom": -0.656, "structure_is_from": "the Materials Project"}, {"formula": "Pd2Ga", "space_group": "Pnma", "share_of_atoms": 0.429, "formation_energy_eV_per_atom": -0.645, "structure_is_from": "the Materials Project"}], "energy_above_that_mixture_meV_per_atom": 42}, "notes_on_the_results": {"notes": ["The relaxed crystal is itself among the listed phases, one from Alexandria.", "No lower state came from starting with parallel or opposed spins."]}, "run_times": {"relaxation_and_ground_state": ["The learned potential PET-MAD, first guess at the structure, which DFT may not use (14 atoms): 16 s on 4 vCPUs (AMD EPYC).", "r²SCAN single point, 5 runs (14 atoms): from 12 s (175 k-points, light settings) to 33 s (224 k-points, light settings) on 4 vCPUs, summing to 99 s.", "r²SCAN single point, 9 runs: from 7 s (14 atoms, 175 k-points, spin-polarised, light settings) to 1.7 min (28 atoms, 128 k-points, spin-polarised, light settings) on 16 vCPUs (AMD EPYC), summing to 4.5 min.", "r²SCAN relaxation (14 atoms, 200 k-points, 5 steps): 12 s on 16 vCPUs (AMD EPYC).", "r²SCAN single point with band energies (14 atoms, 256 k-points, bands at 192 k-points): 21 s on 16 vCPUs (AMD EPYC).", "Together these used 89 vCPU-minutes."]}}